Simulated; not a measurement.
{"material": "amorphous Ta₂O₅", "defect": "Mo in place of Ta", "method": "These results are calculated by density functional theory, in the hybrid HSE06 unless a key names another functional. The film is modelled by 6 periodic cells, with no surface, which were chosen from 8 for a low energy and a wide gap. First the learned potential PET-MAD-S 1.6 quenched them from the melt at about 70 K/ps, with springs to keep hot anions from pairing. r²SCAN then aged each by keeping whichever of over 100 local disturbances lowered it, and r²SCAN+rVV10 relaxed it to zero stress. Plain r²SCAN then relaxed its atoms once more. Each site is a random Ta atom of a cell. The film only relaxes about the defect, and isn't melted or annealed with it, so an impurity that was there during growth may be bonded otherwise. Our plane-wave PAW DFT code relaxed each charge at fixed volume and spin, first in r²SCAN (500 eV) from distorted starts and from the neighbouring charges' structures, and then in HSE06 (450 eV) from the best of those, at Γ. Spin–orbit coupling and zero-point motion are left out. Charged cells have Kumagai and Oba's correction, and vertical levels that of Gake et al., both in our own code, with the film's dielectric constants from perturbation theory in r²SCAN, at Γ in one to three of its cells.", "known_error": "In our tests, mostly on vacancies, H and main-group guests in oxides and nitrides, a site's thermodynamic level in HSE06 moved by 0.05 eV in VASP at the same structures (root mean square), by 0.2 in a cell four times as large, and by 0.2 with 60% more starts, which moved a mean of six sites by 0.1. Most hardly moved, and a few by 1 eV or more. Those starts moved HSE06's vertical levels by 0.4 eV, and formation energies in both HSE06 and r²SCAN by 0.2, apart from two sites in Si₃N₄. Where we compared them, HSE06's gaps of such cells lay from about 1.5 eV under measured ones (SiO₂ and AlN) to about 1 over (Nb₂O₅), so whether a level near an edge is in a real film's gap isn't settled.", "check_against_measurements": "In HSE06, eleven vertical levels in amorphous oxides were 0.9 eV from measured absorption, photoemission and detrapping energies (root mean square), which misses our bar of 0.6, though an absorption also has the attraction that these leave out. The error in a change was 1.2 eV, against 2.1 for predicting none. HSE06's thermodynamic levels in two silicate glasses failed against redox potentials in melts: under 80% of pairs were in order, and changes were worse than predicting none. A melt compensates each charge and these cells don't, and the errors follow the defect's charge, by about 1 eV for each unit.", "definitions": "A level is the Fermi level at which two relaxed charges are equal in energy, whatever barrier lies between them. A vertical level keeps the atoms of its first charge, and has no attraction between electron and hole. Each method's edges are its own highest filled and lowest empty levels of the same cell with nothing added. They can be tail states, and they and the film's own traps can lie on the miscoordinated atoms that a fast quench leaves. U is the level at which a charge gains an electron less that at which it loses one. It is given only at sites where every carrier is on or beside the defect, and the spin on the Mo changes in both steps with no bond between anions made or broken, so its mean needn't be the difference of the mean levels. A carrier counts as spread if under about half of it lies in a sphere of 15 atoms' volume. So small a cell can't hold a shallow, hydrogen-like state. A state with no unpaired electron is spin-restricted. Each method has its own state of each charge, which is the lowest that it found, except that one with a spread carrier has to be 0.7 eV lower to count, and one with a carrier trapped elsewhere 0.5 eV. Charges that weren't tried can be lower, as the film itself can trap further carriers. A bond is any contact within 0.45 Å of the covalent radii's sum that no third atom bridges at over 80°. Formation energies have the Fermi level at the method's own valence edge, and exchange atoms with bcc Mo and bcc Ta. They leave out what the glass itself gained, where undoing the defect shows a gain. If the Mo held all the change, its formal valence would be the charge plus 5. An atom's spin or share is that in its Voronoi cell.", "charges_tried": ["+1", "0", "−1", "−2"], "site": "2 of 6", "place_angstrom": [6.5, 5.53, 9.11], "bonds_of_the_Ta_that_was_there_in_r2scan": "O at 1.81, O at 1.87, O at 1.87, O at 2.10, O at 2.15, O at 2.26 Å", "the_host_cells_atoms_by_number_of_bonds_in_r2scan": {"O": {"2": 39, "3": 36}, "Ta": {"5": 3, "6": 19, "7": 7, "8": 1}}, "structure_before_relaxing_made_from_the_r2scan_host": {"lattice_angstrom": [[10.972, 0.326, 0.178], [0.326, 10.692, 0.306], [0.178, 0.302, 11.403]], "positions_angstrom": {"O1": [9.12, 1.11, 5.41], "O2": [6.64, 9.66, 9.04], "O3": [6.94, 6.23, 7.43], "O4": [2.41, 11.3, 6.2], "O5": [-0.69, 6.85, 5.86], "O6": [0.71, 10.57, 8.87], "O7": [4.7, 2.61, 10.35], "O8": [5.0, 7.22, 8.99], "O9": [5.05, 10.96, 4.93], "O10": [4.13, 5.21, 5.41], "O11": [1.78, 2.2, 9.85], "O12": [7.24, 2.14, 0.61], "O13": [6.12, 8.64, 3.87], "O14": [2.3, 6.56, 7.61], "O15": [3.1, 6.68, 10.69], "O16": [1.21, -0.17, 0.06], "O17": [9.2, 5.9, 4.28], "O18": [11.85, 8.94, 10.78], "O19": [10.72, 2.73, 11.84], "O20": [6.11, 3.66, 3.48], "O21": [3.36, 7.73, 4.37], "O22": [10.75, 1.38, 3.61], "O23": [0.74, 7.41, 3.54], "O24": [1.09, 4.45, 0.43], "O25": [10.9, 8.22, 8.24], "O26": [6.83, 5.93, 4.72], "O27": [7.34, 10.65, 6.46], "O28": [9.76, 2.86, 9.66], "O29": [2.49, 4.42, 9.53], "O30": [5.36, 8.13, 11.57], "O31": [5.08, 6.54, 2.51], "O32": [4.83, 9.87, 7.11], "O33": [9.37, 0.71, 1.64], "O34": [8.5, 4.32, 6.14], "O35": [7.92, 8.31, 6.05], "O36": [9.06, 9.84, 4.25], "O37": [0.17, 4.16, 8.31], "O38": [1.68, 2.04, 1.8], "O39": [10.62, 2.53, 6.91], "O40": [9.73, 5.13, 11.0], "O41": [7.64, 4.14, 8.94], "O42": [5.32, 7.67, 6.09], "O43": [-1.21, 10.54, 10.7], "O44": [2.3, 7.06, 1.43], "O45": [9.37, 5.84, 7.84], "O46": [1.03, 5.11, 5.94], "O47": [9.27, 8.24, 10.52], "O48": [0.05, 4.51, 2.79], "O49": [8.17, 2.11, 7.61], "O50": [3.13, 0.96, 8.37], "O51": [4.05, 9.06, 2.14], "O52": [7.53, 6.54, 10.31], "O53": [1.52, 9.93, 2.88], "O54": [2.13, 5.14, 3.78], "O55": [3.35, 3.11, 3.4], "O56": [2.87, 3.1, 7.06], "O57": [10.34, 6.9, 1.13], "O58": [4.72, 1.64, 1.7], "O59": [1.23, 2.74, 4.7], "O60": [5.44, 5.37, 10.97], "O61": [3.26, 9.29, 9.56], "O62": [6.61, 10.23, 1.36], "O63": [3.38, 4.55, 1.39], "O64": [5.05, 10.72, 10.9], "O65": [4.38, 2.5, 5.35], "O66": [4.72, 4.62, 8.47], "O67": [7.19, 1.25, 9.94], "O68": [7.52, 7.62, 1.45], "O69": [7.94, 5.13, 1.75], "O70": [11.21, 10.17, 6.13], "O71": [0.66, 6.06, 9.71], "O72": [6.82, 1.14, 3.43], "O73": [8.72, 3.01, 3.49], "O74": [9.09, 10.19, 8.16], "O75": [5.35, 1.66, 7.69], "Ta76": [2.46, 8.34, 2.86], "Ta77": [4.45, 6.31, 12.17], "Ta78": [7.82, 4.61, 3.48], "Ta79": [5.12, 9.08, 9.89], "Ta80": [0.24, 5.82, 4.24], "Ta81": [0.33, 6.09, 7.58], "Ta82": [2.77, 3.79, 5.21], "Ta83": [5.98, 8.61, 1.94], "Ta84": [0.95, 6.64, -0.04], "Ta85": [8.39, 6.34, 6.15], "Ta86": [1.78, 3.88, 2.24], "Ta87": [0.42, 0.71, 1.55], "Ta88": [5.6, 1.16, 0.05], "Ta89": [11.29, 4.23, 10.46], "Ta90": [8.83, 1.56, -0.27], "Ta91": [9.37, 9.85, 6.15], "Ta92": [8.78, 6.74, 11.74], "Ta93": [8.68, 1.03, 3.46], "Ta94": [0.26, 1.14, 5.36], "Ta95": [10.26, 9.46, 9.58], "Ta96": [5.11, 2.06, 3.51], "Ta97": [3.45, 2.87, 8.94], "Ta98": [7.32, 11.47, 8.37], "Ta99": [3.45, 6.04, 8.92], "Ta100": [6.09, 9.38, 5.7], "Ta101": [3.84, 0.93, 6.44], "Ta102": [4.97, 6.63, 4.59], "Ta103": [2.15, 10.82, 9.91], "Ta104": [9.28, 3.69, 7.79], "Mo105": [6.5, 5.53, 9.11]}}, "gap_in_hse06_ev": 4.84, "gap_in_r2scan_ev": 3.73, "levels": [{"charges": "+1/0", "above_valence_edge_in_hse06_ev": 3.2, "below_conduction_edge_in_hse06_ev": 1.64, "above_valence_edge_in_r2scan_ev": 2.62}, {"charges": "0/−1", "above_valence_edge_in_hse06_ev": 3.69, "below_conduction_edge_in_hse06_ev": 1.15, "above_valence_edge_in_r2scan_ev": 2.97}, {"charges": "−1/−2", "above_valence_edge_in_hse06_ev": 3.97, "below_conduction_edge_in_hse06_ev": 0.88, "above_valence_edge_in_r2scan_ev": 3.23}], "vertical_levels": [{"from_charge": "+1", "to_charge": "0", "above_valence_edge_in_hse06_ev": 4.4, "below_conduction_edge_in_hse06_ev": 0.44}, {"from_charge": "0", "to_charge": "+1", "above_valence_edge_in_hse06_ev": 1.93, "below_conduction_edge_in_hse06_ev": 2.92}, {"from_charge": "0", "to_charge": "−1", "above_valence_edge_in_hse06_ev": 4.74, "below_conduction_edge_in_hse06_ev": 0.1}, {"from_charge": "−1", "to_charge": "0", "above_valence_edge_in_hse06_ev": 2.59, "below_conduction_edge_in_hse06_ev": 2.25}, {"from_charge": "−2", "to_charge": "−1", "above_valence_edge_in_hse06_ev": 3.03, "below_conduction_edge_in_hse06_ev": 1.82}], "u_by_charge_in_hse06_ev": {"0": 0.49, "−1": 0.28}, "states_in_hse06": [{"charge": "+1", "unpaired_electrons": 0, "lowest_of_the_charges_tried_at_fermi_levels": "below 3.20 eV", "formation_energy_in_r2scan_ev": 1.25, "correction_included_in_hse06_ev": 0.04, "bonds_of_the_added_Mo": "O at 1.70, O at 1.76, O at 1.77, O at 2.06, O at 2.13, O at 2.29 Å", "unpaired_electrons_tried_in_either_method": [0], "starts": {"HSE06": 1, "r²SCAN": 6}, "largest_force_ev_per_angstrom": 0.016, "relaxed_positions_of_atoms_that_moved_over_0.15_angstrom": {"O41": [7.48, 4.17, 8.99]}}, {"charge": "0", "unpaired_electrons": 1, "carriers": "on or beside the defect", "lowest_of_the_charges_tried_at_fermi_levels": "above 3.20 eV and below 3.69 eV", "formation_energy_in_r2scan_ev": 3.87, "bonds_of_the_added_Mo": "O at 1.70, O at 1.87, O at 1.92, O at 2.05, O at 2.12, O at 2.30 Å", "atoms_with_most_spin": [{"atom": "Mo105", "spin": 0.74}], "unpaired_electrons_tried_in_either_method": [1], "starts": {"HSE06": 2, "r²SCAN": 7}, "largest_force_ev_per_angstrom": 0.014}, {"charge": "−1", "unpaired_electrons": 2, "carriers": "on or beside the defect", "lowest_of_the_charges_tried_at_fermi_levels": "above 3.69 eV and below 3.97 eV", "formation_energy_in_r2scan_ev": 6.84, "correction_included_in_hse06_ev": 0.08, "bonds_of_the_added_Mo": "O at 1.82, O at 1.91, O at 1.94, O at 2.06, O at 2.22, O at 2.22 Å", "atoms_with_most_spin": [{"atom": "Mo105", "spin": 1.43}], "other_minima": [{"uncorrected_energy_over_this_in_hse06_ev": 0.08, "unpaired_electrons": 0}], "unpaired_electrons_tried_in_either_method": [0, 2], "starts": {"HSE06": 3, "r²SCAN": 10}, "largest_force_ev_per_angstrom": 0.035, "relaxed_positions_of_atoms_that_moved_over_0.15_angstrom": {"O66": [4.65, 4.53, 8.37]}}, {"charge": "−2", "unpaired_electrons": 3, "carriers": "on or beside the defect", "lowest_of_the_charges_tried_at_fermi_levels": "above 3.97 eV", "formation_energy_in_r2scan_ev": 10.07, "correction_included_in_hse06_ev": 0.29, "bonds_of_the_added_Mo": "O at 1.95, O at 1.97, O at 1.99, O at 2.12, O at 2.18, O at 2.21 Å", "atoms_with_most_spin": [{"atom": "Mo105", "spin": 2.15}], "other_minima": [{"uncorrected_energy_over_this_in_hse06_ev": 0.05, "unpaired_electrons": 1}, {"uncorrected_energy_over_this_in_hse06_ev": 0.08, "unpaired_electrons": 1}], "unpaired_electrons_tried_in_either_method": [1, 3], "starts": {"HSE06": 3, "r²SCAN": 12}, "largest_force_ev_per_angstrom": 0.026, "relaxed_positions_of_atoms_that_moved_over_0.15_angstrom": {"O66": [4.61, 4.52, 8.37], "Ta104": [9.17, 3.77, 7.87]}}]}